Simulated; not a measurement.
{"compound": "Ti(C12H24N3)2Cl2", "formula": "C24H48Cl2N6Ti", "g_per_mol": 539.5, "ligands_with_charges_guessed_from_their_bond_lengths": {"C12H24N3": "CC(C)N=C([N-]C(C)C)N1CCCCC1, bound by 2 N", "Cl": "[Cl-], bound by 1 Cl"}, "crystal": "The start is a measured structure (at 193 K, Wang et al., 2011, doi:10.1107/S1600536810053262; COD 2228746). As it's used here, it's in P-1 and is made of molecules, with 2 C24H48Cl2N6Ti in a primitive cell.", "method": "Plane-wave PAW DFT in VASP 6.6.1, at 520 eV, without spin–orbit coupling. rev-vdW-DF2 relaxed the crystal, with its cell and in its starting symmetry unless a mode at Γ proved clearly unstable, and the free molecule. r²SCAN-D4, r²SCAN+rVV10 and, in all but the dearest crystals, PBE0-D4 are single points on those structures. The compound is taken to stay this crystal and to evaporate whole: melting, other crystal forms, the loss of a ligand and decomposition weren't calculated, so a value doesn't show that it can be sublimed. Each molecule is in a cube that keeps it over 9 Å from its images, with a dipole correction. The crystal's k-mesh is 2×2×2 for its energies, in a primitive cell of 8.2×13.3×13.5 Å, and repeats over at least 10.5 Å for its relaxation. PBE0's exact exchange is cut off at 7 Å in both phases. No larger or smaller molecule was tried in the vapour. Its vibrations weren't calculated, so it has no vapour pressure, and the crystal's stability is untested.", "known_errors": ["In a check against measurements, rev-vdW-DF2 met our marks for enthalpies and temperatures, but missed our mark for changes between like compounds. They're mostly halides, carbonyls, cyclopentadienyls and β-diketonates, with no amide or alkoxide. Some vibrations, single points and gases' shapes were redone after its first scores.", "On 69 measured crystals the enthalpy's mean error was 13% in rev-vdW-DF2, 13% in r²SCAN-D4, 19% in r²SCAN+rVV10 and 11% in PBE0-D4, with biases of +8%, +3%, +17% and +3%. Part of that is the measurements', as two of one compound differ by 13% on average, in the 39 that have several. In rev-vdW-DF2 the change between 92 like pairs was off by 14 kJ/mol (81% of its mean size), with the right sign in 40 of the 53 changes of 10 kJ/mol or more.", "On 29, the kelvins at which a measured pressure is reached were off by 8%, 12%, 8% and 12%, in that order of methods, and the pressures by a mean 1.0, 1.6, 1.0 and 1.7 powers of ten. For the 16 metal-organics, hypothetical packings included, log10 of the calculated pressure over the measured one averaged +1.2, +1.9, +0.1 and +2.4, and 9 M(acac)3's entropies of sublimation were 12 to 20% too high, which r²SCAN+rVV10's high enthalpies offset.", "Hypothetical packings were off by 24% in 25 enthalpies and 15% in 6 temperatures, in rev-vdW-DF2. The worst temperature, ZrBr4's, was off by -44%.", "A second DFT program, our DFT code, repeated 44 early crystals' static energies on the same structures. It differed by a mean 1.5% in r²SCAN+rVV10, but was always lower in rev-vdW-DF2: by 4 to 7% for compounds with carbon, and by up to 18% for halides.", "In small crystals, 680 eV (six tested) or finer grids (five) moved the static energies by 0.6% at most. Another 3 Å on the least vacuum and the mesh's least repeat (eleven) moved them by up to 0.3%, or 2% in SbI3. A larger cell for the vibrations moved six crystals' entropies by up to 1.6%, and their lowest optical modes by up to 7%, but in 39 whose first cell had forces of over 0.04 eV/Å it moved the entropy by up to 6%, and in 17 of those a low mode by 10 to 58%. ", "For a random 30 early molecules of over 35 atoms, a longer search of the gas's shapes, from another seed, gained at most 0.6 kJ/mol (0.3% of the static energy). "], "spin": {"net_unpaired_electrons": "0", "about": "The lowest that was found in r²SCAN, for the molecule in its starting shape. It's held in both phases, with the crystal's molecules parallel.", "others_in_kJ_per_mol_above_it": {"2": 225}}, "sublimation": [{"change": "Ti(C12H24N3)2Cl2, crystal → Ti(C12H24N3)2Cl2, gas", "static_energy_kJ_per_mol": {"rev-vdW-DF2": 178.7, "r²SCAN-D4": 155.5, "r²SCAN+rVV10": 184.6, "PBE0-D4": 144.6, "range": "40.0 kJ/mol, 24% of their mean size"}, "enthalpy_at_298_K_kJ_per_mol_guessed_as_2RT_less": {"rev-vdW-DF2": 173.8, "r²SCAN-D4": 150.5, "r²SCAN+rVV10": 179.6, "PBE0-D4": 139.6, "range": "40.0 kJ/mol, 25% of their mean size"}}], "parts_of_the_first_static_energy_kJ_per_mol": {"parting_the_rigid_molecules_in_rev-vdW-DF2": 193.6, "their_relaxing_in_the_gas_in_rev-vdW-DF2": -14.9, "the_D4_term_of_r²SCAN-D4": 100.9, "the_D4_term_of_PBE0-D4": 156.8}, "in_rev-vdW-DF2": {"mean_bonds_Å": {"measured": {"Ti–Cl": 2.328, "Ti–N": 2.074}, "relaxed_crystal": {"Ti–Cl": 2.337, "Ti–N": 2.092}, "gas": {"Ti–Cl": 2.299, "Ti–N": 2.098}}, "crystal": {"density_g_per_cm3": 1.272, "short_contacts_between_molecules_Å": {"Cl···H": 2.73, "H···H": 2.14, "C···H": 2.72}, "space_group": "P-1", "hall_symbol": "-P 1", "cell_Å_and_degrees": [8.191, 13.318, 13.453, 86.295, 75.788, 82.013], "fractional_sites": "Ti 0.0198 0.2200 0.2330; Cl 0.9362 0.2309 0.0784; Cl 0.7587 0.1745 0.3270; N 0.3464 0.0005 0.3037; N 0.1294 0.4983 0.1990; N 0.1618 0.0831 0.2021; N 0.1513 0.1559 0.3470; N 0.2082 0.3169 0.1803; N 0.9534 0.3700 0.2765; C 0.9744 0.9635 0.1762; C 0.2255 0.0015 0.0338; C 0.0743 0.1794 0.5315; C 0.2680 0.2928 0.4139; C 0.4630 0.2192 0.0777; C 0.3017 0.3615 0.9939; C 0.6579 0.4505 0.2994; C 0.7836 0.4086 0.4523; C 0.4982 0.9754 0.2202; C 0.3611 0.9569 0.4041; C 0.0156 0.5737 0.1554; C 0.2959 0.5286 0.1934; C 0.5507 0.8611 0.2111; C 0.4066 0.8415 0.3977; C 0.9889 0.6752 0.2073; C 0.2742 0.6283 0.2484; C 0.5689 0.8134 0.3149; C 0.1598 0.7109 0.2045; C 0.1559 0.9908 0.1495; C 0.2131 0.1864 0.4323; C 0.3551 0.3224 0.0925; C 0.8205 0.4408 0.3383; C 0.2240 0.0778 0.2878; C 0.0992 0.3984 0.2172; H 0.9291 0.9510 0.2597; H 0.9699 0.8941 0.1372; H 0.8878 0.0253 0.1516; H 0.1546 0.0670 0.0024; H 0.3606 0.0125 0.0148; H 0.2134 0.9328 0.9962; H 0.1132 0.2059 0.5970; H 0.0454 0.1008 0.5489; H 0.9570 0.2268 0.5230; H 0.3699 0.2956 0.3436; H 0.3166 0.3120 0.4790; H 0.1609 0.3503 0.4065; H 0.5040 0.1926 0.1481; H 0.5782 0.2250 0.0160; H 0.3913 0.1630 0.0573; H 0.2189 0.3111 0.9747; H 0.4149 0.3634 0.9297; H 0.2320 0.4387 0.0019; H 0.6817 0.4729 0.2173; H 0.5606 0.5077 0.3430; H 0.6080 0.3770 0.3091; H 0.7432 0.3324 0.4636; H 0.6813 0.4628 0.4965; H 0.8967 0.4080 0.4829; H 0.6031 0.0111 0.2366; H 0.4736 0.0109 0.1486; H 0.2403 0.9758 0.4608; H 0.4623 0.9885 0.4295; H 0.0737 0.5852 0.0723; H 0.8955 0.5435 0.1611; H 0.3665 0.5387 0.1121; H 0.3690 0.4685 0.2303; H 0.4549 0.8265 0.1842; H 0.6710 0.8477 0.1521; H 0.4195 0.8107 0.4737; H 0.3000 0.8091 0.3802; H 0.9168 0.6669 0.2879; H 0.9120 0.7313 0.1682; H 0.2185 0.6149 0.3310; H 0.4007 0.6519 0.2415; H 0.6762 0.8420 0.3358; H 0.6001 0.7301 0.3107; H 0.2222 0.7296 0.1239; H 0.1404 0.7810 0.2474; H 0.2356 0.9282 0.1794; H 0.3271 0.1342 0.4393; H 0.4370 0.3749 0.1098; H 0.8665 0.5157 0.3317"}, "gas": {"Ti(C12H24N3)2Cl2": {"search": "The learned potential OrbMol-v2 relaxed 88 shaken starts, with any groups turned, and no other isomer tried. DFT relaxed the shape that it has in the crystal's start, and the potential's lowest. The second ended lower, by 6.0 kJ/mol.", "ligand_atoms_at_bonding_distance": "Ti has 2 Cl and 4 N", "dipole_D": 8.0, "structure_Å": "Ti 1.066 -0.594 0.058; Cl 3.190 0.085 0.618; Cl 1.647 -2.779 -0.356; N -1.876 -1.359 2.552; N 0.382 2.191 -2.633; N 0.360 -0.591 2.014; N -0.961 -1.138 0.331; N 0.490 1.400 -0.357; N 0.856 -0.086 -1.948; C 1.955 -2.043 3.252; C 1.616 0.384 3.897; C -2.110 -2.758 -1.114; C -2.468 -0.297 -1.440; C -1.158 2.317 1.244; C 1.144 3.296 1.062; C 3.024 -0.730 -2.982; C 0.841 -1.753 -3.764; C -2.623 -2.614 2.505; C -2.111 -0.567 3.755; C -0.313 1.918 -3.887; C 1.053 3.489 -2.590; C -4.129 -2.383 2.650; C -3.604 -0.244 3.875; C -1.358 3.008 -4.144; C 0.081 4.638 -2.869; C -4.431 -1.533 3.888; C -0.697 4.389 -4.166; C 0.964 -0.875 3.326; C -2.188 -1.396 -0.410; C 0.007 2.611 0.292; C 1.521 -0.509 -3.191; C -0.862 -1.055 1.656; C 0.581 1.211 -1.671; H 2.813 -1.795 2.612; H 1.470 -2.940 2.838; H 2.326 -2.280 4.262; H 2.419 0.731 3.228; H 0.882 1.198 4.009; H 2.053 0.175 4.886; H -1.903 -3.575 -0.407; H -1.291 -2.750 -1.849; H -3.054 -2.976 -1.639; H -2.524 0.696 -0.970; H -3.426 -0.495 -1.949; H -1.667 -0.281 -2.192; H -1.990 1.819 0.726; H -1.532 3.257 1.680; H -0.814 1.663 2.058; H 2.004 3.518 0.412; H 1.506 2.631 1.860; H 0.793 4.236 1.516; H 3.497 0.174 -2.569; H 3.502 -0.966 -3.946; H 3.209 -1.559 -2.285; H 0.911 -2.585 -3.048; H 1.328 -2.059 -4.703; H -0.224 -1.564 -3.973; H -2.275 -3.256 3.344; H -2.377 -3.144 1.577; H -1.511 0.351 3.700; H -1.796 -1.127 4.662; H 0.402 1.904 -4.738; H -0.783 0.927 -3.824; H 1.848 3.494 -3.367; H 1.554 3.602 -1.621; H -4.509 -1.870 1.749; H -4.642 -3.358 2.711; H -3.774 0.338 4.796; H -3.902 0.391 3.022; H -2.123 2.965 -3.348; H -1.865 2.803 -5.102; H -0.627 4.731 -2.027; H 0.644 5.584 -2.927; H -4.181 -2.111 4.798; H -5.507 -1.304 3.945; H 0.000 4.439 -5.024; H -1.449 5.178 -4.322; H 0.161 -1.190 4.014; H -3.031 -1.401 0.304; H -0.372 3.296 -0.489; H 1.425 0.306 -3.928"}}}, "run_times": ["r²SCAN single point on a molecule, to choose its spin, in VASP, 2 runs (81 atoms): 89 to 185 s each on 32 vCPUs (AMD EPYC).", "rev-vdW-DF2 relaxation of a crystal and its cell in VASP (162 atoms): 1,153 s on 16 vCPUs (AMD EPYC).", "single points on a crystal, up to r²SCAN+rVV10, in VASP (162 atoms): 1,166 s on 16 vCPUs (AMD EPYC).", "single points on a crystal, up to PBE0, in VASP (162 atoms): 10,183 s on 32 vCPUs (Intel Xeon).", "rev-vdW-DF2 single point on a molecule in its crystal's shape, in VASP (81 atoms): 169 s on 32 vCPUs (AMD EPYC).", "a search of a molecule's shapes, with the learned potential OrbMol-v2 (81 atoms): 1,540 s on 8 vCPUs (AMD EPYC).", "rev-vdW-DF2 relaxation of a molecule in VASP, 2 runs (81 atoms): 1,175 to 1,684 s each on 32 vCPUs (AMD EPYC).", "single points on a molecule, up to r²SCAN+rVV10, in VASP (81 atoms): 542 s on 32 vCPUs (AMD EPYC).", "single points on a molecule, up to PBE0, in VASP (81 atoms): 406 s on 32 vCPUs (AMD EPYC)."]}